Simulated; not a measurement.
{"formula": "LaCoAl4", "space_group": "Cmcm", "property": "plasma frequency and Fermi velocity", "method": {"name": "r²SCAN", "program": "The DFT code and BoltzTraP2 26.3.1", "known_error": "In our tests on 28 metals, its plasma frequencies missed the measured ones by 13% in the median and were mostly too high, most of all in the magnets Fe and FeSn, at 1.7 and 2.6 times the measured."}, "notes": ["BoltzTraP2 interpolated the bands from 1122 irreducible k-points. The sums over the Fermi surface are at 300 K, without spin–orbit coupling. The plasma frequency is Drude's, unscreened. All electrons are taken to have one mean free path λ, which isn't calculated. Correlations that make electrons heavier are left out.", "The remaining notes are on the crystal's structure and ground state.", "r²SCAN puts the magnetic metals Cr, Fe and Co too low in energy beside many of their compounds, so one that has been made can seem unstable, most of all where that element is among its competing phases."], "structure": {"cell": {"a": 4.12, "b": 16.066, "c": 6.652}, "sites": [["La", "4c", 0, 0.3841, 0.25], ["Co", "4c", 0, 0.726, 0.25], ["Al", "4a", 0, 0, 0], ["Al", "4c", 0, 0.5832, 0.25], ["Al", "8f", 0, 0.195, 0.0565]], "relaxed_in": "r²SCAN", "starting_structure": "a calculated one from the Alexandria database"}, "values": {"plasma_frequency_eV": 4.01, "rms_fermi_velocity_1e5_m_per_s": 5.52, "resistivity_times_mean_free_path_1e-16_ohm_m2": 18.0, "lowest_plasma_frequency_eV": 2.37, "highest_plasma_frequency_eV": 4.99, "resistivity_times_mean_free_path_along_best_axis_1e-16_ohm_m2": 11.4, "resistivity_times_mean_free_path_along_worst_axis_1e-16_ohm_m2": 45.0}, "ground_state": {"method": "r²SCAN", "program": "dft", "energy_above_hull_meV_per_atom": 51, "magnetic_order": "none"}, "notes_on_the_results": {"notes": ["The plasma frequency is 4.99 eV along a, 4.20 along c and 2.37 along b, with a root mean square of 4.01. On their own k-mesh, these sums have 0.37 states per eV and atom at the Fermi level.", "The resistivity times λ is 11.4 × 10⁻¹⁶ Ω m² along a, 17.7 along c and 45.0 along b, with a harmonic mean of 18.0.", "The remaining notes are on the crystal's structure and ground state.", "The crystal lies 51 meV per atom above another structure of this formula, a measured one (COD 1529171) in space group Pmma."]}, "run_times": {"this_property": ["r²SCAN single point with band energies, 7 runs (12 atoms, 200 k-points): from 5 s (bands at 186 k-points) to 47 s (bands at 1,122 k-points) on 16 vCPUs, summing to 2.5 min.", "BoltzTraP2, band interpolation and Boltzmann transport, 4 runs (12 atoms): from 3 s (6 bands, 80 irreducible k-points) to 11 s (7 bands, 1,122 irreducible k-points) on 4 vCPUs (AMD EPYC), summing to 25 s.", "Together these used 41 vCPU-minutes."]}}